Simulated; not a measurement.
{"material": "amorphous Ga₀.₉Si₀.₁O₁.₁₃N₀.₂₈ on GaN", "family": "amorphous insulators on GaN and silicon carbide", "design": {"channel": "GaN", "host": "Ga", "guest": "Si", "share": 0.1, "nitrogen": 0.2}, "what": "one periodic stack of amorphous Ga₀.₉Si₀.₁O₁.₁₃N₀.₂₈ and GaN(0001), with two interfaces", "formula": "Ga172H18N138O72Si6", "method": "Quenched from the melt with the learned potential PET-MAD, and partly relaxed in r²SCAN with the channel's inner planes held. The barriers use this stack's line-up, HSE06 edges for the channel, and dielectric-dependent PBE0 edges for the vibrating glass. The channel is two mirrored halves, whose backs are capped with hydrogen and face each other across a gap.", "check_against_measurements": {"summary": "Barriers for holes were compared with 18 photoemission values from three groups, mostly of simple oxides on GaN. A change of insulator within one group's values was 0.63 eV off, against 1.03 eV for predicting no change, but among the metal oxides alone it was hardly better than predicting no change. Barriers for electrons failed the same check (1.6 eV off, no better than no change), and oxynitrides, the interface's own dipole and the other properties are unchecked.", "properties": {"barrier for holes": {"bar": "missed, with an error in a change of 0.63 eV, where 0.5 was allowed and predicting no change gives 1.03", "least_change_taken_as_resolved": "0.65 eV"}}, "failed": {"barrier for electrons": "an error in a change of 1.63 eV, against a bar of 0.50 and 1.60 for predicting no change"}}, "caveats": ["By our own rule, a cell is partly crystallised if its cations' strongest Bragg peak is over half a perfect crystal's. Glassy ones have 0.15 to 0.4 of it, and some lie between.", "The hybrid's gaps of these glasses can miss those of real films by about 2 eV either way. Silica's is 9.9 eV against a measured 8.9 (Afanas'ev and Stesmans, 2000), and MgO's barriers on GaN are 2.3 eV for holes and 0.1 for electrons, against a measured 1.2 and 2.8 (Supardan and colleagues, 2019)."], "caution": "Some of these results are doubtful; see the notes after them.", "against_photoemission": "This very pair wasn't compared. In the check's Ga₂O₃ on GaN, the insulator's conduction edge over the channel's valence edge is 0.38 eV below one group's measured value, and the barrier for holes is within 0.1 eV of one group's measured value. Nitrogen moves the valence edge, and this design may miss by another amount.", "quench_ps": 13.8, "partly_crystallised": false, "strongest_bragg_peak_of_the_cations": 0.206, "barriers_ev": {"electrons": 0.231, "holes": 0.578}, "r2scan_gap_at_one_k_point_ev": 1.663, "largest_force_left_ev_angstrom": 0.041, "structure_from_learned_potential": {"lattice_angstrom": [[9.567, 5.524, 0.0], [-9.567, 5.524, 0.0], [0.0, 0.0, 48.1]], "sites_fractional": [["Ga", 0.0038, 0.4999, 0.5841], ["Ga", 0.1619, 0.829, 0.5815], ["Ga", 0.0018, 0.0019, 0.5811], ["Ga", 0.1677, 0.3292, 0.5842], ["Ga", 0.3318, 0.6649, 0.5833], ["Ga", 0.3342, 0.1716, 0.5801], ["Ga", 0.5067, 0.5027, 0.5816], ["Ga", 0.6615, 0.832, 0.584], ["Ga", 0.4936, 0.9976, 0.587], ["Ga", 0.666, 0.3336, 0.5842], ["Ga", 0.8367, 0.6751, 0.5834], ["Ga", 0.8327, 0.1682, 0.5824], ["N", 0.1663, 0.6652, 0.5693], ["N", 0.3311, 0.9991, 0.5712], ["N", 0.1656, 0.1677, 0.5679], ["N", 0.3346, 0.4982, 0.5711], ["N", 0.4971, 0.8355, 0.5706], ["N", 0.5068, 0.3365, 0.5682], ["N", 0.6701, 0.6725, 0.569], ["N", 0.8306, 0.9993, 0.571], ["N", 0.6618, 0.1644, 0.5711], ["N", 0.8351, 0.5024, 0.5725], ["N", 0.001, 0.8351, 0.5681], ["N", 0.0016, 0.3333, 0.57], ["Ga", 0.1665, 0.666, 0.5291], ["Ga", 0.3338, 0.9995, 0.5297], ["Ga", 0.1663, 0.1673, 0.5284], ["Ga", 0.3331, 0.4994, 0.5298], ["Ga", 0.4998, 0.8342, 0.53], ["Ga", 0.5018, 0.3343, 0.5285], ["Ga", 0.6676, 0.668, 0.5291], ["Ga", 0.8325, 0.9994, 0.5296], ["Ga", 0.6651, 0.166, 0.5301], ["Ga", 0.8335, 0.5003, 0.5303], ["Ga", 0.9999, 0.8333, 0.5285], ["Ga", 0.0006, 0.3335, 0.5295], ["N", 0.0, 0.5, 0.516], ["N", 0.1667, 0.8333, 0.516], ["N", 0.0, 0.0, 0.516], ["N", 0.1667, 0.3333, 0.516], ["N", 0.3333, 0.6667, 0.516], ["N", 0.3333, 0.1667, 0.516], ["N", 0.5, 0.5, 0.516], ["N", 0.6667, 0.8333, 0.516], ["N", 0.5, 0.0, 0.516], ["N", 0.6667, 0.3333, 0.516], ["N", 0.8333, 0.6667, 0.516], ["N", 0.8333, 0.1667, 0.516], ["Ga", 0.0, 0.5, 0.4753], ["Ga", 0.1667, 0.8333, 0.4753], ["Ga", 0.0, 0.0, 0.4753], ["Ga", 0.1667, 0.3333, 0.4753], ["Ga", 0.3333, 0.6667, 0.4753], ["Ga", 0.3333, 0.1667, 0.4753], ["Ga", 0.5, 0.5, 0.4753], ["Ga", 0.6667, 0.8333, 0.4753], ["Ga", 0.5, 0.0, 0.4753], ["Ga", 0.6667, 0.3333, 0.4753], ["Ga", 0.8333, 0.6667, 0.4753], ["Ga", 0.8333, 0.1667, 0.4753], ["N", 0.1667, 0.6667, 0.462], ["N", 0.3333, 1.0, 0.462], ["N", 0.1667, 0.1667, 0.462], ["N", 0.3333, 0.5, 0.462], ["N", 0.5, 0.8333, 0.462], ["N", 0.5, 0.3333, 0.462], ["N", 0.6667, 0.6667, 0.462], ["N", 0.8333, 1.0, 0.462], ["N", 0.6667, 0.1667, 0.462], ["N", 0.8333, 0.5, 0.462], ["N", 0.0, 0.8333, 0.462], ["N", 1.0, 0.3333, 0.462], ["Ga", 0.1667, 0.6667, 0.4213], ["Ga", 0.3333, 1.0, 0.4213], ["Ga", 0.1667, 0.1667, 0.4213], ["Ga", 0.3333, 0.5, 0.4213], ["Ga", 0.5, 0.8333, 0.4213], ["Ga", 0.5, 0.3333, 0.4213], ["Ga", 0.6667, 0.6667, 0.4213], ["Ga", 0.8333, 1.0, 0.4213], ["Ga", 0.6667, 0.1667, 0.4213], ["Ga", 0.8333, 0.5, 0.4213], ["Ga", 0.0, 0.8333, 0.4213], ["Ga", 1.0, 0.3333, 0.4213], ["N", 0.0, 0.5, 0.408], ["N", 0.1667, 0.8333, 0.408], ["N", 0.0, 0.0, 0.408], ["N", 0.1667, 0.3333, 0.408], ["N", 0.3333, 0.6667, 0.408], ["N", 0.3333, 0.1667, 0.408], ["N", 0.5, 0.5, 0.408], ["N", 0.6667, 0.8333, 0.408], ["N", 0.5, 0.0, 0.408], ["N", 0.6667, 0.3333, 0.408], ["N", 0.8333, 0.6667, 0.408], ["N", 0.8333, 0.1667, 0.408], ["Ga", 0.0, 0.5, 0.3673], ["Ga", 0.1667, 0.8333, 0.3673], ["Ga", 0.0, 0.0, 0.3673], ["Ga", 0.1667, 0.3333, 0.3673], ["Ga", 0.3333, 0.6667, 0.3673], ["Ga", 0.3333, 0.1667, 0.3673], ["Ga", 0.5, 0.5, 0.3673], ["Ga", 0.6667, 0.8333, 0.3673], ["Ga", 0.5, 0.0, 0.3673], ["Ga", 0.6667, 0.3333, 0.3673], ["Ga", 0.8333, 0.6667, 0.3673], ["Ga", 0.8333, 0.1667, 0.3673], ["N", 0.1667, 0.6667, 0.354], ["N", 0.3333, 1.0, 0.354], ["N", 0.1667, 0.1667, 0.354], ["N", 0.3333, 0.5, 0.354], ["N", 0.5, 0.8333, 0.354], ["N", 0.5, 0.3333, 0.354], ["N", 0.6667, 0.6667, 0.354], ["N", 0.8333, 1.0, 0.354], ["N", 0.6667, 0.1667, 0.354], ["N", 0.8333, 0.5, 0.354], ["N", 0.0, 0.8333, 0.354], ["N", 1.0, 0.3333, 0.354], ["H", 0.3333, 1.0, 0.3328], ["H", 0.1667, 0.1667, 0.3328], ["H", 0.3333, 0.5, 0.3328], ["H", 0.5, 0.8333, 0.3328], ["H", 0.6667, 0.6667, 0.3328], ["H", 0.6667, 0.1667, 0.3328], ["H", 0.8333, 0.5, 0.3328], ["H", 0.0, 0.8333, 0.3328], ["H", 1.0, 0.3333, 0.3328], ["Ga", 0.996, 0.4936, 0.999], ["Ga", 0.1727, 0.833, 0.9987], ["Ga", 0.0018, 0.9989, 0.0062], ["Ga", 0.1703, 0.3359, 0.9988], ["Ga", 0.3341, 0.6627, 0.001], ["Ga", 0.3395, 0.17, 0.9995], ["Ga", 0.5051, 0.5037, 0.9971], ["Ga", 0.6634, 0.8281, 0.9971], ["Ga", 0.5025, 0.9981, 0.9988], ["Ga", 0.6663, 0.3322, 0.0002], ["Ga", 0.8338, 0.661, 0.0025], ["Ga", 0.8344, 0.1653, 0.0025], ["N", 0.1643, 0.6628, 0.0125], ["N", 0.3352, 0.0009, 0.0128], ["N", 0.1697, 0.1667, 0.0125], ["N", 0.3376, 0.4976, 0.0133], ["N", 0.5015, 0.831, 0.0134], ["N", 0.5017, 0.3367, 0.0129], ["N", 0.6689, 0.6682, 0.0131], ["N", 0.8319, 0.9943, 0.0131], ["N", 0.6662, 0.1657, 0.014], ["N", 0.8328, 0.4949, 0.0146], ["N", 0.0048, 0.8327, 0.0132], ["N", 0.0036, 0.3316, 0.0136], ["Ga", 0.1662, 0.6658, 0.0534], ["Ga", 0.3341, 0.0001, 0.0534], ["Ga", 0.1691, 0.1688, 0.0542], ["Ga", 0.3348, 0.4999, 0.0535], ["Ga", 0.5006, 0.8334, 0.0536], ["Ga", 0.5009, 0.3349, 0.0535], ["Ga", 0.6657, 0.6668, 0.0535], ["Ga", 0.8309, 0.9983, 0.0545], ["Ga", 0.6655, 0.1665, 0.0541], ["Ga", 0.8333, 0.4983, 0.0544], ["Ga", 0.0012, 0.8319, 0.0546], ["Ga", 0.0013, 0.3341, 0.0539], ["N", 0.0, 0.5, 0.0673], ["N", 0.1667, 0.8333, 0.0673], ["N", 0.0, 0.0, 0.0673], ["N", 0.1667, 0.3333, 0.0673], ["N", 0.3333, 0.6667, 0.0673], ["N", 0.3333, 0.1667, 0.0673], ["N", 0.5, 0.5, 0.0673], ["N", 0.6667, 0.8333, 0.0673], ["N", 0.5, 0.0, 0.0673], ["N", 0.6667, 0.3333, 0.0673], ["N", 0.8333, 0.6667, 0.0673], ["N", 0.8333, 0.1667, 0.0673], ["Ga", 0.0, 0.5, 0.108], ["Ga", 0.1667, 0.8333, 0.108], ["Ga", 0.0, 0.0, 0.108], ["Ga", 0.1667, 0.3333, 0.108], ["Ga", 0.3333, 0.6667, 0.108], ["Ga", 0.3333, 0.1667, 0.108], ["Ga", 0.5, 0.5, 0.108], ["Ga", 0.6667, 0.8333, 0.108], ["Ga", 0.5, 0.0, 0.108], ["Ga", 0.6667, 0.3333, 0.108], ["Ga", 0.8333, 0.6667, 0.108], ["Ga", 0.8333, 0.1667, 0.108], ["N", 0.1667, 0.6667, 0.1213], ["N", 0.3333, 1.0, 0.1213], ["N", 0.1667, 0.1667, 0.1213], ["N", 0.3333, 0.5, 0.1213], ["N", 0.5, 0.8333, 0.1213], ["N", 0.5, 0.3333, 0.1213], ["N", 0.6667, 0.6667, 0.1213], ["N", 0.8333, 1.0, 0.1213], ["N", 0.6667, 0.1667, 0.1213], ["N", 0.8333, 0.5, 0.1213], ["N", 0.0, 0.8333, 0.1213], ["N", 1.0, 0.3333, 0.1213], ["Ga", 0.1667, 0.6667, 0.162], ["Ga", 0.3333, 1.0, 0.162], ["Ga", 0.1667, 0.1667, 0.162], ["Ga", 0.3333, 0.5, 0.162], ["Ga", 0.5, 0.8333, 0.162], ["Ga", 0.5, 0.3333, 0.162], ["Ga", 0.6667, 0.6667, 0.162], ["Ga", 0.8333, 1.0, 0.162], ["Ga", 0.6667, 0.1667, 0.162], ["Ga", 0.8333, 0.5, 0.162], ["Ga", 0.0, 0.8333, 0.162], ["Ga", 1.0, 0.3333, 0.162], ["N", 0.0, 0.5, 0.1753], ["N", 0.1667, 0.8333, 0.1753], ["N", 0.0, 0.0, 0.1753], ["N", 0.1667, 0.3333, 0.1753], ["N", 0.3333, 0.6667, 0.1753], ["N", 0.3333, 0.1667, 0.1753], ["N", 0.5, 0.5, 0.1753], ["N", 0.6667, 0.8333, 0.1753], ["N", 0.5, 0.0, 0.1753], ["N", 0.6667, 0.3333, 0.1753], ["N", 0.8333, 0.6667, 0.1753], ["N", 0.8333, 0.1667, 0.1753], ["Ga", 0.0, 0.5, 0.216], ["Ga", 0.1667, 0.8333, 0.216], ["Ga", 0.0, 0.0, 0.216], ["Ga", 0.1667, 0.3333, 0.216], ["Ga", 0.3333, 0.6667, 0.216], ["Ga", 0.3333, 0.1667, 0.216], ["Ga", 0.5, 0.5, 0.216], ["Ga", 0.6667, 0.8333, 0.216], ["Ga", 0.5, 0.0, 0.216], ["Ga", 0.6667, 0.3333, 0.216], ["Ga", 0.8333, 0.6667, 0.216], ["Ga", 0.8333, 0.1667, 0.216], ["N", 0.1667, 0.6667, 0.2293], ["N", 0.3333, 1.0, 0.2293], ["N", 0.1667, 0.1667, 0.2293], ["N", 0.3333, 0.5, 0.2293], ["N", 0.5, 0.8333, 0.2293], ["N", 0.5, 0.3333, 0.2293], ["N", 0.6667, 0.6667, 0.2293], ["N", 0.8333, 1.0, 0.2293], ["N", 0.6667, 0.1667, 0.2293], ["N", 0.8333, 0.5, 0.2293], ["N", 0.0, 0.8333, 0.2293], ["N", 1.0, 0.3333, 0.2293], ["H", 0.3333, 1.0, 0.2505], ["H", 0.1667, 0.1667, 0.2505], ["H", 0.3333, 0.5, 0.2505], ["H", 0.5, 0.8333, 0.2505], ["H", 0.6667, 0.6667, 0.2505], ["H", 0.6667, 0.1667, 0.2505], ["H", 0.8333, 0.5, 0.2505], ["H", 0.0, 0.8333, 0.2505], ["H", 1.0, 0.3333, 0.2505], ["Si", 0.8826, 0.1859, 0.8991], ["Ga", 0.5159, 0.3514, 0.9433], ["O", 0.1392, 0.555, 0.7121], ["Ga", 0.1785, 0.1461, 0.8335], ["O", 0.0063, 0.607, 0.6712], ["O", 0.3501, 0.2439, 0.6146], ["N", 0.1839, 0.8375, 0.9583], ["O", 0.7681, 0.2549, 0.7811], ["Ga", 0.4117, 0.4249, 0.8137], ["O", 0.8392, 0.0045, 0.6693], ["Ga", 0.3886, 0.3142, 0.8828], ["Ga", 0.4751, 0.6576, 0.9393], ["Ga", 0.421, 0.7445, 0.8026], ["O", 0.3227, 0.6372, 0.9628], ["O", 0.1039, 0.7802, 0.6194], ["O", 0.0108, 0.9961, 0.8223], ["N", 0.102, 0.8797, 0.769], ["O", 0.6637, 0.3321, 0.9609], ["O", 0.5668, 0.8151, 0.7797], ["N", 0.0071, 0.3532, 0.8142], ["Ga", 0.9739, 0.9783, 0.9139], ["Ga", 0.694, 0.6928, 0.6383], ["Ga", 0.869, 0.0323, 0.7377], ["Ga", 0.6124, 0.0299, 0.8385], ["O", 0.1464, 0.2756, 0.8508], ["O", 0.2433, 0.7082, 0.7884], ["O", 0.3925, 0.1034, 0.7614], ["N", 0.7758, 0.7337, 0.8532], ["Ga", 0.529, 0.638, 0.6927], ["Ga", 0.153, 0.6636, 0.6418], ["O", 0.9761, 0.3205, 0.6743], ["Ga", 0.2073, 0.1792, 0.6419], ["Ga", 0.6628, 0.002, 0.947], ["O", 0.139, 0.2948, 0.6224], ["O", 0.3175, 0.6726, 0.6213], ["O", 0.8919, 0.6505, 0.7202], ["Ga", 0.8179, 0.3144, 0.9478], ["Ga", 0.1762, 0.2425, 0.7651], ["Ga", 0.6951, 0.3122, 0.8114], ["Ga", 0.1942, 0.8416, 0.8011], ["N", 0.4437, 0.4581, 0.855], ["O", 0.6683, 0.2127, 0.8417], ["Si", 0.3793, 0.1559, 0.7921], ["Si", 0.1532, 0.2655, 0.9324], ["O", 0.818, 0.1555, 0.9646], ["O", 0.642, 0.3102, 0.6248], ["O", 0.2905, 0.3276, 0.9124], ["Ga", 0.3607, 0.9898, 0.6605], ["Ga", 0.041, 0.711, 0.7476], ["Ga", 0.099, 0.6301, 0.8793], ["Ga", 0.4238, 0.8262, 0.8809], ["Si", 0.9741, 0.0026, 0.6818], ["Ga", 0.5741, 0.8061, 0.7434], ["O", 0.3883, 0.7394, 0.9153], ["N", 0.4959, 0.9858, 0.9598], ["O", 0.0928, 0.0988, 0.9384], ["O", 0.564, 0.007, 0.877], ["Ga", 0.6971, 0.5525, 0.7232], ["O", 0.2197, 0.006, 0.6447], ["O", 0.5246, 0.2869, 0.8021], ["Ga", 0.5076, 0.3581, 0.6365], ["Ga", 0.6658, 0.159, 0.6376], ["O", 0.1927, 0.4198, 0.7609], ["O", 0.5514, 0.802, 0.676], ["O", 0.2456, 0.19, 0.7324], ["O", 0.815, 0.7846, 0.7946], ["O", 0.3034, 0.0229, 0.813], ["O", 0.9664, 0.4718, 0.9615], ["O", 0.3776, 0.0367, 0.9086], ["O", 0.9051, 0.2477, 0.8676], ["N", 0.3045, 0.7967, 0.6661], ["O", 0.9657, 0.9784, 0.7156], ["Ga", 0.3526, 0.0142, 0.9471], ["N", 0.4977, 0.9961, 0.628], ["Ga", 0.2747, 0.751, 0.7038], ["O", 0.5354, 0.3109, 0.9045], ["O", 0.7702, 0.024, 0.822], ["O", 0.5308, 0.5501, 0.7898], ["O", 0.804, 0.3487, 0.7176], ["O", 0.3693, 0.1824, 0.9605], ["Ga", 0.5913, 0.637, 0.8707], ["O", 0.0646, 0.7518, 0.8272], ["O", 0.5696, 0.3722, 0.7094], ["O", 0.922, 0.6074, 0.8724], ["Ga", 0.885, 0.1809, 0.7974], ["N", 0.8896, 0.7841, 0.9208], ["O", 0.4234, 0.1043, 0.6936], ["O", 0.3669, 0.4692, 0.7051], ["N", 0.9729, 0.1048, 0.7705], ["O", 0.0653, 0.939, 0.8826], ["O", 0.039, 0.0072, 0.6184], ["Si", 0.0443, 0.3442, 0.8489], ["O", 0.6244, 0.801, 0.6222], ["Ga", 0.1327, 0.5078, 0.7915], ["O", 0.6272, 0.6751, 0.7265], ["O", 0.4755, 0.7136, 0.8618], ["Ga", 0.4679, 0.8132, 0.6417], ["Ga", 0.8876, 0.644, 0.836], ["Ga", 0.3177, 0.5366, 0.8543], ["Ga", 0.5752, 0.1589, 0.8985], ["Ga", 0.9018, 0.7591, 0.8832], ["O", 0.8316, 0.1964, 0.6208], ["O", 0.1138, 0.1487, 0.675], ["O", 0.0039, 0.5413, 0.7643], ["N", 0.5343, 0.5235, 0.9571], ["O", 0.3175, 0.5482, 0.8139], ["N", 0.7448, 0.1933, 0.9158], ["N", 0.275, 0.2385, 0.798], ["O", 0.6424, 0.6, 0.6712], ["Ga", 0.2373, 0.0063, 0.739], ["Ga", 0.7192, 0.692, 0.9423], ["O", 0.4522, 0.8844, 0.8263], ["N", 0.6919, 0.9834, 0.7272], ["N", 0.6547, 0.8236, 0.9563], ["O", 0.0358, 0.4939, 0.6221], ["O", 0.3035, 0.1478, 0.8612], ["Ga", 0.6912, 0.9838, 0.6885], ["Ga", 0.7048, 0.5895, 0.788], ["Si", 0.0423, 0.8779, 0.6351], ["O", 0.3943, 0.7129, 0.7263], ["O", 0.1907, 0.3443, 0.9616], ["O", 0.5709, 0.5233, 0.6181], ["O", 0.8607, 0.7409, 0.6203], ["O", 0.7233, 0.4942, 0.7582], ["Ga", 0.6126, 0.2297, 0.7019], ["Ga", 0.8156, 0.8843, 0.8288], ["Ga", 0.0035, 0.3226, 0.6382], ["O", 0.381, 0.3003, 0.6644], ["O", 0.027, 0.2799, 0.9168], ["Ga", 0.0008, 0.7245, 0.9415], ["O", 0.0878, 0.6499, 0.9178], ["Ga", 0.8253, 0.4, 0.7554], ["O", 0.6704, 0.1387, 0.6761], ["Ga", 0.2663, 0.5169, 0.7287], ["Ga", 0.2472, 0.9778, 0.8794], ["Ga", 0.0137, 0.7564, 0.6917], ["O", 0.7768, 0.5068, 0.8125], ["Ga", 0.987, 0.9393, 0.7846], ["O", 0.8441, 0.6543, 0.9648], ["Ga", 0.249, 0.7191, 0.9404], ["Ga", 0.968, 0.4522, 0.6936], ["N", 0.9736, 0.8583, 0.6677], ["N", 0.1431, 0.5058, 0.8636], ["Ga", 0.3696, 0.2945, 0.7024], ["N", 0.1726, 0.8317, 0.7187], ["O", 0.5927, 0.6459, 0.9089], ["O", 0.252, 0.8146, 0.8726], ["O", 0.8512, 0.0253, 0.8988]]}, "structure_after_r2scan": {"lattice_angstrom": [[9.567, 5.524, 0.0], [-9.567, 5.524, 0.0], [0.0, 0.0, 48.1]], "sites_fractional": [["Ga", 0.0027, 0.4993, 0.5843], ["Ga", 0.1603, 0.8284, 0.5818], ["Ga", 0.0007, 0.0012, 0.5811], ["Ga", 0.1663, 0.3287, 0.5844], ["Ga", 0.3306, 0.6647, 0.5835], ["Ga", 0.333, 0.1712, 0.5804], ["Ga", 0.5055, 0.5023, 0.582], ["Ga", 0.6604, 0.8312, 0.5843], ["Ga", 0.4925, 0.9968, 0.5871], ["Ga", 0.6646, 0.3331, 0.5846], ["Ga", 0.8353, 0.6743, 0.5835], ["Ga", 0.8314, 0.1678, 0.5826], ["N", 0.165, 0.6649, 0.5694], ["N", 0.3298, 0.9985, 0.5713], ["N", 0.1647, 0.1675, 0.5681], ["N", 0.3335, 0.4979, 0.5712], ["N", 0.4964, 0.8349, 0.5707], ["N", 0.5056, 0.3363, 0.5685], ["N", 0.6689, 0.6717, 0.5691], ["N", 0.8295, 0.999, 0.5711], ["N", 0.6607, 0.1643, 0.5712], ["N", 0.8339, 0.5017, 0.5726], ["N", 0.9998, 0.8345, 0.5682], ["N", 0.0005, 0.3328, 0.5701], ["Ga", 0.1664, 0.6661, 0.5292], ["Ga", 0.3336, 0.9995, 0.5298], ["Ga", 0.1662, 0.1674, 0.5285], ["Ga", 0.333, 0.4994, 0.5299], ["Ga", 0.4998, 0.8342, 0.5301], ["Ga", 0.5018, 0.3344, 0.5287], ["Ga", 0.6675, 0.668, 0.5292], ["Ga", 0.8322, 0.9994, 0.5298], ["Ga", 0.6649, 0.166, 0.5302], ["Ga", 0.8333, 0.5002, 0.5304], ["Ga", 0.9999, 0.8333, 0.5285], ["Ga", 0.0006, 0.3335, 0.5296], ["N", 0.0, 0.5, 0.516], ["N", 0.1667, 0.8333, 0.516], ["N", 0.0, 0.0, 0.516], ["N", 0.1667, 0.3333, 0.516], ["N", 0.3333, 0.6667, 0.516], ["N", 0.3333, 0.1667, 0.516], ["N", 0.5, 0.5, 0.516], ["N", 0.6667, 0.8333, 0.516], ["N", 0.5, 0.0, 0.516], ["N", 0.6667, 0.3333, 0.516], ["N", 0.8333, 0.6667, 0.516], ["N", 0.8333, 0.1667, 0.516], ["Ga", 0.0, 0.5, 0.4753], ["Ga", 0.1667, 0.8333, 0.4753], ["Ga", 0.0, 0.0, 0.4753], ["Ga", 0.1667, 0.3333, 0.4753], ["Ga", 0.3333, 0.6667, 0.4753], ["Ga", 0.3333, 0.1667, 0.4753], ["Ga", 0.5, 0.5, 0.4753], ["Ga", 0.6667, 0.8333, 0.4753], ["Ga", 0.5, 0.0, 0.4753], ["Ga", 0.6667, 0.3333, 0.4753], ["Ga", 0.8333, 0.6667, 0.4753], ["Ga", 0.8333, 0.1667, 0.4753], ["N", 0.1667, 0.6667, 0.462], ["N", 0.3333, 1.0, 0.462], ["N", 0.1667, 0.1667, 0.462], ["N", 0.3333, 0.5, 0.462], ["N", 0.5, 0.8333, 0.462], ["N", 0.5, 0.3333, 0.462], ["N", 0.6667, 0.6667, 0.462], ["N", 0.8333, 1.0, 0.462], ["N", 0.6667, 0.1667, 0.462], ["N", 0.8333, 0.5, 0.462], ["N", 0.0, 0.8333, 0.462], ["N", 1.0, 0.3333, 0.462], ["Ga", 0.1667, 0.6667, 0.4213], ["Ga", 0.3333, 1.0, 0.4213], ["Ga", 0.1667, 0.1667, 0.4213], ["Ga", 0.3333, 0.5, 0.4213], ["Ga", 0.5, 0.8333, 0.4213], ["Ga", 0.5, 0.3333, 0.4213], ["Ga", 0.6667, 0.6667, 0.4213], ["Ga", 0.8333, 1.0, 0.4213], ["Ga", 0.6667, 0.1667, 0.4213], ["Ga", 0.8333, 0.5, 0.4213], ["Ga", 0.0, 0.8333, 0.4213], ["Ga", 1.0, 0.3333, 0.4213], ["N", 0.0, 0.5, 0.408], ["N", 0.1667, 0.8333, 0.408], ["N", 0.0, 0.0, 0.408], ["N", 0.1667, 0.3333, 0.408], ["N", 0.3333, 0.6667, 0.408], ["N", 0.3333, 0.1667, 0.408], ["N", 0.5, 0.5, 0.408], ["N", 0.6667, 0.8333, 0.408], ["N", 0.5, 0.0, 0.408], ["N", 0.6667, 0.3333, 0.408], ["N", 0.8333, 0.6667, 0.408], ["N", 0.8333, 0.1667, 0.408], ["Ga", 0.0, 0.5, 0.3673], ["Ga", 0.1667, 0.8333, 0.3673], ["Ga", 0.0, 0.0, 0.3673], ["Ga", 0.1667, 0.3333, 0.3673], ["Ga", 0.3333, 0.6667, 0.3673], ["Ga", 0.3333, 0.1667, 0.3673], ["Ga", 0.5, 0.5, 0.3673], ["Ga", 0.6667, 0.8333, 0.3673], ["Ga", 0.5, 0.0, 0.3673], ["Ga", 0.6667, 0.3333, 0.3673], ["Ga", 0.8333, 0.6667, 0.3673], ["Ga", 0.8333, 0.1667, 0.3673], ["N", 0.1667, 0.6667, 0.354], ["N", 0.3333, 1.0, 0.354], ["N", 0.1667, 0.1667, 0.354], ["N", 0.3333, 0.5, 0.354], ["N", 0.5, 0.8333, 0.354], ["N", 0.5, 0.3333, 0.354], ["N", 0.6667, 0.6667, 0.354], ["N", 0.8333, 1.0, 0.354], ["N", 0.6667, 0.1667, 0.354], ["N", 0.8333, 0.5, 0.354], ["N", 0.0, 0.8333, 0.354], ["N", 1.0, 0.3333, 0.354], ["H", 0.3333, 1.0, 0.3328], ["H", 0.1667, 0.1667, 0.3328], ["H", 0.3333, 0.5, 0.3328], ["H", 0.5, 0.8333, 0.3328], ["H", 0.6667, 0.6667, 0.3328], ["H", 0.6667, 0.1667, 0.3328], ["H", 0.8333, 0.5, 0.3328], ["H", 0.0, 0.8333, 0.3328], ["H", 1.0, 0.3333, 0.3328], ["Ga", 0.9958, 0.4943, 0.999], ["Ga", 0.1724, 0.8339, 0.9985], ["Ga", 0.0019, 0.0002, 0.0057], ["Ga", 0.1701, 0.3368, 0.9988], ["Ga", 0.3334, 0.6637, 0.0008], ["Ga", 0.3394, 0.1709, 0.9993], ["Ga", 0.505, 0.5047, 0.9971], ["Ga", 0.6628, 0.8292, 0.997], ["Ga", 0.5021, 0.9994, 0.9986], ["Ga", 0.6661, 0.3335, 1.0], ["Ga", 0.8338, 0.6621, 0.0025], ["Ga", 0.8344, 0.1665, 0.0025], ["N", 0.1643, 0.6638, 0.0125], ["N", 0.335, 0.0019, 0.0128], ["N", 0.17, 0.1679, 0.0125], ["N", 0.3374, 0.4989, 0.0132], ["N", 0.5009, 0.8321, 0.0133], ["N", 0.5017, 0.3375, 0.0129], ["N", 0.6689, 0.6693, 0.0131], ["N", 0.8319, 0.9953, 0.013], ["N", 0.6662, 0.1672, 0.014], ["N", 0.8327, 0.496, 0.0146], ["N", 0.0049, 0.834, 0.0132], ["N", 0.0038, 0.3325, 0.0136], ["Ga", 0.1661, 0.6659, 0.0533], ["Ga", 0.3341, 0.0003, 0.0533], ["Ga", 0.1691, 0.169, 0.0541], ["Ga", 0.3348, 0.5, 0.0534], ["Ga", 0.5004, 0.8335, 0.0535], ["Ga", 0.5009, 0.335, 0.0534], ["Ga", 0.6656, 0.6669, 0.0534], ["Ga", 0.8309, 0.9984, 0.0543], ["Ga", 0.6654, 0.1668, 0.054], ["Ga", 0.8331, 0.4983, 0.0543], ["Ga", 0.0012, 0.8322, 0.0544], ["Ga", 0.0013, 0.3342, 0.0539], ["N", 0.0, 0.5, 0.0673], ["N", 0.1667, 0.8333, 0.0673], ["N", 0.0, 0.0, 0.0673], ["N", 0.1667, 0.3333, 0.0673], ["N", 0.3333, 0.6667, 0.0673], ["N", 0.3333, 0.1667, 0.0673], ["N", 0.5, 0.5, 0.0673], ["N", 0.6667, 0.8333, 0.0673], ["N", 0.5, 0.0, 0.0673], ["N", 0.6667, 0.3333, 0.0673], ["N", 0.8333, 0.6667, 0.0673], ["N", 0.8333, 0.1667, 0.0673], ["Ga", 0.0, 0.5, 0.108], ["Ga", 0.1667, 0.8333, 0.108], ["Ga", 0.0, 0.0, 0.108], ["Ga", 0.1667, 0.3333, 0.108], ["Ga", 0.3333, 0.6667, 0.108], ["Ga", 0.3333, 0.1667, 0.108], ["Ga", 0.5, 0.5, 0.108], ["Ga", 0.6667, 0.8333, 0.108], ["Ga", 0.5, 0.0, 0.108], ["Ga", 0.6667, 0.3333, 0.108], ["Ga", 0.8333, 0.6667, 0.108], ["Ga", 0.8333, 0.1667, 0.108], ["N", 0.1667, 0.6667, 0.1213], ["N", 0.3333, 1.0, 0.1213], ["N", 0.1667, 0.1667, 0.1213], ["N", 0.3333, 0.5, 0.1213], ["N", 0.5, 0.8333, 0.1213], ["N", 0.5, 0.3333, 0.1213], ["N", 0.6667, 0.6667, 0.1213], ["N", 0.8333, 1.0, 0.1213], ["N", 0.6667, 0.1667, 0.1213], ["N", 0.8333, 0.5, 0.1213], ["N", 0.0, 0.8333, 0.1213], ["N", 1.0, 0.3333, 0.1213], ["Ga", 0.1667, 0.6667, 0.162], ["Ga", 0.3333, 1.0, 0.162], ["Ga", 0.1667, 0.1667, 0.162], ["Ga", 0.3333, 0.5, 0.162], ["Ga", 0.5, 0.8333, 0.162], ["Ga", 0.5, 0.3333, 0.162], ["Ga", 0.6667, 0.6667, 0.162], ["Ga", 0.8333, 1.0, 0.162], ["Ga", 0.6667, 0.1667, 0.162], ["Ga", 0.8333, 0.5, 0.162], ["Ga", 0.0, 0.8333, 0.162], ["Ga", 1.0, 0.3333, 0.162], ["N", 0.0, 0.5, 0.1753], ["N", 0.1667, 0.8333, 0.1753], ["N", 0.0, 0.0, 0.1753], ["N", 0.1667, 0.3333, 0.1753], ["N", 0.3333, 0.6667, 0.1753], ["N", 0.3333, 0.1667, 0.1753], ["N", 0.5, 0.5, 0.1753], ["N", 0.6667, 0.8333, 0.1753], ["N", 0.5, 0.0, 0.1753], ["N", 0.6667, 0.3333, 0.1753], ["N", 0.8333, 0.6667, 0.1753], ["N", 0.8333, 0.1667, 0.1753], ["Ga", 0.0, 0.5, 0.216], ["Ga", 0.1667, 0.8333, 0.216], ["Ga", 0.0, 0.0, 0.216], ["Ga", 0.1667, 0.3333, 0.216], ["Ga", 0.3333, 0.6667, 0.216], ["Ga", 0.3333, 0.1667, 0.216], ["Ga", 0.5, 0.5, 0.216], ["Ga", 0.6667, 0.8333, 0.216], ["Ga", 0.5, 0.0, 0.216], ["Ga", 0.6667, 0.3333, 0.216], ["Ga", 0.8333, 0.6667, 0.216], ["Ga", 0.8333, 0.1667, 0.216], ["N", 0.1667, 0.6667, 0.2293], ["N", 0.3333, 1.0, 0.2293], ["N", 0.1667, 0.1667, 0.2293], ["N", 0.3333, 0.5, 0.2293], ["N", 0.5, 0.8333, 0.2293], ["N", 0.5, 0.3333, 0.2293], ["N", 0.6667, 0.6667, 0.2293], ["N", 0.8333, 1.0, 0.2293], ["N", 0.6667, 0.1667, 0.2293], ["N", 0.8333, 0.5, 0.2293], ["N", 0.0, 0.8333, 0.2293], ["N", 1.0, 0.3333, 0.2293], ["H", 0.3333, 1.0, 0.2505], ["H", 0.1667, 0.1667, 0.2505], ["H", 0.3333, 0.5, 0.2505], ["H", 0.5, 0.8333, 0.2505], ["H", 0.6667, 0.6667, 0.2505], ["H", 0.6667, 0.1667, 0.2505], ["H", 0.8333, 0.5, 0.2505], ["H", 0.0, 0.8333, 0.2505], ["H", 1.0, 0.3333, 0.2505], ["Si", 0.8793, 0.1862, 0.8991], ["Ga", 0.5135, 0.3532, 0.943], ["O", 0.1335, 0.5534, 0.7121], ["Ga", 0.1714, 0.1439, 0.8336], ["O", 0.0013, 0.6055, 0.6712], ["O", 0.3473, 0.2387, 0.6152], ["N", 0.183, 0.839, 0.9581], ["O", 0.7623, 0.2546, 0.7812], ["Ga", 0.4046, 0.4229, 0.8135], ["O", 0.8328, 0.0043, 0.6694], ["Ga", 0.3853, 0.3145, 0.8826], ["Ga", 0.4736, 0.6608, 0.939], ["Ga", 0.4144, 0.7467, 0.8028], ["O", 0.3214, 0.6396, 0.9627], ["O", 0.1018, 0.7802, 0.6197], ["O", 0.0042, 0.9928, 0.8223], ["N", 0.0908, 0.8768, 0.7689], ["O", 0.6628, 0.3345, 0.9608], ["O", 0.5608, 0.8142, 0.7801], ["N", 0.0018, 0.3536, 0.8144], ["Ga", 0.972, 0.9801, 0.9133], ["Ga", 0.6915, 0.6914, 0.6387], ["Ga", 0.8624, 0.0328, 0.7376], ["Ga", 0.6102, 0.0318, 0.839], ["O", 0.1381, 0.2723, 0.8509], ["O", 0.2368, 0.7087, 0.7888], ["O", 0.3813, 0.097, 0.7616], ["N", 0.7707, 0.7335, 0.8535], ["Ga", 0.5243, 0.6374, 0.693], ["Ga", 0.1496, 0.6629, 0.642], ["O", 0.9729, 0.3199, 0.6745], ["Ga", 0.2031, 0.1763, 0.6422], ["Ga", 0.662, 0.0049, 0.9465], ["O", 0.1371, 0.2942, 0.6227], ["O", 0.315, 0.6734, 0.6213], ["O", 0.8837, 0.6492, 0.7197], ["Ga", 0.8162, 0.3153, 0.9478], ["Ga", 0.1691, 0.2412, 0.7651], ["Ga", 0.6865, 0.3102, 0.8114], ["Ga", 0.1821, 0.8382, 0.8009], ["N", 0.438, 0.4577, 0.8548], ["O", 0.6615, 0.2136, 0.8422], ["Si", 0.3693, 0.1513, 0.7923], ["Si", 0.1504, 0.2648, 0.9325], ["O", 0.8164, 0.157, 0.9648], ["O", 0.6382, 0.3085, 0.6251], ["O", 0.2885, 0.3263, 0.9127], ["Ga", 0.3574, 0.9874, 0.6606], ["Ga", 0.0311, 0.7088, 0.7474], ["Ga", 0.0932, 0.63, 0.8789], ["Ga", 0.4192, 0.8264, 0.8803], ["Si", 0.967, 0.0009, 0.6817], ["Ga", 0.5671, 0.8062, 0.7437], ["O", 0.3859, 0.7423, 0.9152], ["N", 0.4964, 0.9905, 0.9597], ["O", 0.0882, 0.0976, 0.9387], ["O", 0.5626, 0.0069, 0.8774], ["Ga", 0.6899, 0.5507, 0.7234], ["O", 0.2134, 0.0024, 0.646], ["O", 0.5151, 0.2807, 0.8022], ["Ga", 0.5033, 0.3561, 0.6369], ["Ga", 0.663, 0.1582, 0.6378], ["O", 0.1853, 0.4184, 0.7611], ["O", 0.5462, 0.8005, 0.6763], ["O", 0.2385, 0.1887, 0.7324], ["O", 0.805, 0.7838, 0.7946], ["O", 0.2917, 0.0184, 0.8132], ["O", 0.9658, 0.4717, 0.9616], ["O", 0.3751, 0.0385, 0.9082], ["O", 0.8997, 0.2492, 0.8678], ["N", 0.3003, 0.7944, 0.6664], ["O", 0.9582, 0.9777, 0.7156], ["Ga", 0.3515, 0.0154, 0.9468], ["N", 0.495, 0.9947, 0.6283], ["Ga", 0.2674, 0.7497, 0.7041], ["O", 0.5339, 0.3128, 0.9043], ["O", 0.7666, 0.0256, 0.8225], ["O", 0.5209, 0.5431, 0.7887], ["O", 0.7983, 0.3475, 0.7177], ["O", 0.3684, 0.1835, 0.9605], ["Ga", 0.5862, 0.636, 0.8707], ["O", 0.0543, 0.7435, 0.8269], ["O", 0.5623, 0.3693, 0.71], ["O", 0.9151, 0.606, 0.8727], ["Ga", 0.8799, 0.1813, 0.7974], ["N", 0.8862, 0.7863, 0.9207], ["O", 0.4197, 0.1003, 0.6937], ["O", 0.3615, 0.4692, 0.7054], ["N", 0.9656, 0.1043, 0.7706], ["O", 0.0622, 0.9382, 0.8824], ["O", 0.0374, 0.0061, 0.6184], ["Si", 0.0392, 0.3441, 0.849], ["O", 0.6221, 0.7996, 0.6225], ["Ga", 0.128, 0.5079, 0.7918], ["O", 0.6206, 0.6739, 0.7269], ["O", 0.4716, 0.7132, 0.8619], ["Ga", 0.4643, 0.8119, 0.642], ["Ga", 0.8775, 0.6412, 0.8363], ["Ga", 0.3133, 0.5378, 0.8539], ["Ga", 0.5735, 0.1601, 0.8981], ["Ga", 0.8972, 0.7592, 0.8832], ["O", 0.8289, 0.196, 0.621], ["O", 0.1074, 0.1466, 0.6749], ["O", 0.9976, 0.5407, 0.7643], ["N", 0.5333, 0.5252, 0.9572], ["O", 0.3126, 0.5495, 0.8138], ["N", 0.7418, 0.1926, 0.9161], ["N", 0.267, 0.236, 0.7981], ["O", 0.6381, 0.5989, 0.6717], ["Ga", 0.2265, 0.0027, 0.7391], ["Ga", 0.7168, 0.6937, 0.9421], ["O", 0.4493, 0.8859, 0.827], ["N", 0.6847, 0.9829, 0.7275], ["N", 0.6525, 0.8252, 0.9562], ["O", 0.0335, 0.4927, 0.6223], ["O", 0.2987, 0.1487, 0.8612], ["Ga", 0.6851, 0.983, 0.6888], ["Ga", 0.6969, 0.5889, 0.7879], ["Si", 0.0381, 0.8762, 0.6353], ["O", 0.3873, 0.7131, 0.7269], ["O", 0.1876, 0.3443, 0.9616], ["O", 0.5669, 0.5217, 0.6186], ["O", 0.8578, 0.7393, 0.6204], ["O", 0.719, 0.4945, 0.7583], ["Ga", 0.6069, 0.2281, 0.7019], ["Ga", 0.8094, 0.8835, 0.8289], ["Ga", 0.0007, 0.3213, 0.6384], ["O", 0.3762, 0.299, 0.6648], ["O", 0.0245, 0.2788, 0.9167], ["Ga", 0.9994, 0.7291, 0.9411], ["O", 0.0833, 0.6508, 0.9176], ["Ga", 0.82, 0.3995, 0.7554], ["O", 0.6673, 0.1396, 0.6762], ["Ga", 0.261, 0.5174, 0.7291], ["Ga", 0.2446, 0.9787, 0.8789], ["Ga", 0.0067, 0.7543, 0.6915], ["O", 0.7633, 0.504, 0.8132], ["Ga", 0.9776, 0.9381, 0.7845], ["O", 0.8443, 0.6587, 0.9649], ["Ga", 0.2443, 0.7175, 0.94], ["Ga", 0.9625, 0.4509, 0.6936], ["N", 0.9648, 0.8557, 0.6675], ["N", 0.1386, 0.5051, 0.8639], ["Ga", 0.3634, 0.2951, 0.7029], ["N", 0.1634, 0.8295, 0.7185], ["O", 0.5887, 0.6456, 0.9087], ["O", 0.2471, 0.8144, 0.8724], ["O", 0.8481, 0.0256, 0.8984]]}, "definitions": "The barrier for holes is the channel's valence edge less the insulator's, and that for electrons is the insulator's conduction edge less the channel's. By our own rule, the glass's valence edge passes over one filled level for every 20 anions, which in oxides usually puts it 0.2 to 0.7 eV under the highest, and with nitrogen can put it further. Its conduction edge passes over up to as many empty levels that are spread over fewer than ten atoms.", "notes_on_the_results": {"known_limit": "Against 12 measured cases on GaN and SiC, ten of this method's conduction edges were within about 0.8 eV, as often high as low. MgO's was about 3 eV too low, and that of an oxide of Al and Ti 1.5 eV too high. So a change in the barrier for electrons between insulators was no better than predicting none. "}, "run_times": ["r²SCAN and HSE06 on the channel's crystal (4 atoms): 11 s on 16 vCPUs (Intel Xeon).", "melt, quench and vibrations of the glass with PET-MAD, 6 runs (125 atoms): 1,609 to 3,774 s each on 4 vCPUs (AMD EPYC, Intel Xeon).", "r²SCAN relaxation of the glass in the DFT code, 6 runs (125 atoms): 182 to 498 s each on 16 vCPUs (AMD EPYC, Intel Xeon).", "levels of the glass in the DFT code, once with HSE06 and twice with dielectric-dependent PBE0, 6 runs (125 atoms): 555 to 906 s each on 16 vCPUs (AMD EPYC, Intel Xeon).", "melt and quench of the insulator on the channel with PET-MAD, 10 runs (316 atoms): 1,056 to 1,974 s each on 16 vCPUs (AMD EPYC, Intel Xeon).", "r²SCAN relaxation of the stack in the DFT code, 10 runs (406 atoms): 410 to 877 s each on 16 vCPUs (AMD EPYC, Intel Xeon)."]}